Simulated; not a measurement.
{"formula": "C32H26N2O4", "space_group": "P-1", "property": "spin–orbit splittings at the band edges", "method": {"name": "r²SCAN with spin–orbit coupling", "program": "dft", "known_error": "In our tests on 11 semiconductors with no atom heavier than tellurium, r²SCAN's split-off energies were typically 5% under the measured ones (in Carrier and Wei, arXiv:cond-mat/0403409), while its gaps are usually too narrow, and its spin splittings have had only one test against measurement (Sakano et al., arXiv:1205.3005)."}, "notes": ["The bands, and so the gap, were made self-consistent with spin–orbit coupling, with no atom moved.", "The crystal has an inversion, which with time reversal keeps every level twofold, so no band's spins are split.", "Coordinates of k are in the reciprocal axes of the conventional cell."], "caution": "The crystal's structure or ground state is in some doubt; see the notes after the results.", "structure": {"cell": {"a": 4.524, "b": 8.837, "c": 14.185, "alpha": 76.12, "beta": 87, "gamma": 82.92}, "sites": [["C", "2i", 0.0277, 0.0321, 0.0937], ["C", "2i", 0.0618, 0.0605, 0.1848], ["C", "2i", 0.0713, 0.539, 0.3346], ["C", "2i", 0.0775, 0.5878, 0.593], ["C", "2i", 0.1439, 0.722, 0.6358], ["C", "2i", 0.149, 0.4005, 0.8279], ["C", "2i", 0.1942, 0.8738, 0.9734], ["C", "2i", 0.216, 0.9082, 0.0657], ["C", "2i", 0.2726, 0.9701, 0.2489], ["C", "2i", 0.2909, 0.8474, 0.5622], ["C", "2i", 0.3208, 0.2442, 0.7082], ["C", "2i", 0.3744, 0.305, 0.8951], ["C", "2i", 0.3879, 0.752, 0.9503], ["C", "2i", 0.3976, 0.3352, 0.9854], ["C", "2i", 0.4329, 0.8168, 0.1315], ["C", "2i", 0.4578, 0.8491, 0.223], ["H", "2i", 0.0671, 0.2275, 0.3368], ["H", "2i", 0.0699, 0.365, 0.4686], ["H", "2i", 0.0765, 0.8449, 0.793], ["H", "2i", 0.1561, 0.6187, 0.3718], ["H", "2i", 0.1614, 0.8859, 0.4961], ["H", "2i", 0.2521, 0.4869, 0.2945], ["H", "2i", 0.2823, 0.5341, 0.5636], ["H", "2i", 0.2458, 0.4262, 0.007], ["H", "2i", 0.2944, 0.9921, 0.32], ["H", "2i", 0.2854, 0.6764, 0.6992], ["H", "2i", 0.3092, 0.9506, 0.5904], ["H", "2i", 0.3769, 0.7224, 0.881], ["H", "2i", 0.5134, 0.8024, 0.5407], ["O", "2i", 0.0224, 0.493, 0.1515], ["O", "2i", 0.2929, 0.2201, 0.6279], ["N", "2i", 0.1392, 0.365, 0.7374]], "relaxed_in": "r²SCAN+rVV10", "starting_structure": "a measured one from the Crystallography Open Database"}, "values": {"r²SCAN_gap_without_the_coupling_eV": 1.0, "r²SCAN_gap_with_the_coupling_eV": 1.0, "valence_top_at": "zone-boundary point k = (0.5, 0, 0)", "conduction_bottom_at": "zone-boundary point k = (0.5, 0.5, 0)", "valence_spin_splitting_meV": 0, "valence_spin_splitting_coefficient_α_eV_Å": 0, "conduction_spin_splitting_meV": 0, "conduction_spin_splitting_coefficient_α_eV_Å": 0}, "ground_state": {"method": "r²SCAN+rVV10", "program": "dft", "energy_above_hull_meV_per_atom": 130, "magnetic_order": "none"}, "notes_on_the_results": {"notes": ["Without the coupling, neither edge is a threefold level that lies clear of the other bands, so no split-off energy is given.", "The remaining notes are on the crystal's structure and ground state.", "In our tests on crystals of molecules, so narrow a gap in r²SCAN+rVV10 was typically 25 to 40% narrower than HSE06's, which may itself be too narrow."]}, "run_times": {"this_property": ["r²SCAN single point, 2 runs (64 atoms): 5 s (24 k-points) and 11 s (80 k-points) on 16 vCPUs (AMD EPYC).", "r²SCAN single point with band energies, 3 runs (64 atoms, 24 k-points): from 9 s (bands at 45 k-points) to 47 s (bands at 126 k-points) on 16 vCPUs, summing to 66 s.", "r²SCAN+SOC single point with band energies (64 atoms, 24 k-points, with a search for the band edges over many further k-points): 26 s on 16 vCPUs (Intel Xeon).", "Together these used 29 vCPU-minutes."]}}